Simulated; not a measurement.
{"formula": "Ba2CaPd3O6", "space_group": "Fmmm", "property": "Bader charges", "method": {"name": "r²SCAN, with Bader's analysis of the density", "program": "our DFT code", "known_error": "In our tests on over 100 crystals, our DFT code's and VASP's mean charges of an element differed by 0.01 e in the median, and by about 0.3 e at most, in perchlorates, where our DFT code's match a calculation with all the electrons."}, "notes": ["A Bader charge is not an oxidation state: in a salt it's usually smaller, and in an alloy it also counts how the atoms share the space.", "Our own script averages the atoms' charges, and gives any maximum of the density on a bond between two like atoms of a non-metal or metalloid to those atoms.", "The remaining notes are on the crystal's structure and ground state.", "In our tests on compounds of Rh, Ir, Pd, Pt or Au with oxygen or a halogen, the gap in r²SCAN was typically 30 to 50% narrower than HSE06's, which may itself be too wide."], "structure": {"cell": {"a": 8.768, "b": 11.472, "c": 15.015}, "sites": [["Ba", "8f", 0.25, 0.25, 0.25], ["Ba", "8h", 0, 0.2319, 0], ["Ca", "8i", 0, 0, 0.3291], ["Pd", "8g", 0.3257, 0, 0], ["Pd", "16n", 0.1584, 0, 0.1516], ["O", "16m", 0, 0.1175, 0.1947], ["O", "32p", 0.1875, 0.1171, 0.3986]], "relaxed_in": "r²SCAN", "starting_structure": "a measured one from the Crystallography Open Database"}, "values": {"mean_charges_e": {"Ba": 1.61, "Ca": 1.51, "Pd": 0.68, "O": -1.13}, "mean_basin_volumes_Å3": {"Ba": 24.2, "Ca": 11.2, "Pd": 16.1, "O": 13.5}}, "ground_state": {"method": "r²SCAN", "program": "our DFT code", "energy_above_hull_meV_per_atom": 0, "magnetic_order": "none"}, "run_times": {"this_property": ["Our DFT code, r²SCAN single point with Bader charges (24 atoms, 5×5×5 k-mesh): 13 s on 16 vCPUs (AMD EPYC)."]}}